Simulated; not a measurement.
{"material": "amorphous SiO₂/largely crystalline HfO₂ with an oxide layer of 75% Ba and 25% Rb", "family": "dipole layers between amorphous silica and largely crystalline hafnia", "design": {"dopant": "Ba", "codopant": "Rb", "share": 25}, "added_cations_1e14_per_cm2": {"Ba": 5.44, "Rb": 1.81}, "method": "Learned potentials made this structure. NEP89 quenched the two films, and PET-MAD relaxed them, and then, with every mass set to 25 u, melted the middle of the stack at 5000 K, held it at 3200 K for 4.5 ps, cooled it to 1400 K in 9 ps and then to 100 K, and relaxed it. r²SCAN at 500 eV (PAW, Γ point, dipole correction) then relaxed it for up to 12 steps, towards 0.12 eV/Å. Atoms tagged 0 stayed where the potentials put them, and those tagged 2 moved as one body. The undoped stacks' and crystalline oxides' values were calculated beforehand in the DFT code, with the same PAW files. A threshold shift is the vacuum step of a blank, which is the same stack with a layer of HfO₂, less this stack's.", "check_against_measurements": "This method missed its check: for six elements, differences between mean shifts were 0.32 V off, where 0.25 was allowed and predicting no change gives 0.44. That supports a large change's direction, and not its size. The other quantities are unchecked. No measured shift was compared for Ba. No measured shift was compared for Rb.", "limits": "There is no silicon channel, gate metal or fixed charge, and the layer was put at the interface by hand. The potentials have no explicit long-range electrostatics. PET-MAD's energies favour large dipoles more than r²SCAN's do, so it probably exaggerates differences between layers. The slab's free faces can set its gap. The melt's height is fixed by an assumed volume for each oxide, which the added thickness mostly repeats.", "note": "This is one small glass. Its step scatters from glass to glass by 0.6 to 1.2 V, depending on the layer, so only the mean of many is a prediction. A state's shares are as the DFT code divides it among the atoms, and another division would give other shares.", "zero_of_the_shifts": "The blank only adds HfO₂ to HfO₂, which should shift nothing, yet its vacuum step lies 0.26 ± 0.05 V from that of the stack with no layer, for an unknown cause. So the zero of these shifts is unsure by about that much, and those from the blank were mostly more negative than the measured ones.", "threshold_shift_of_all_cells_V": {"mean": -1.419, "standard_error": 0.091, "cells": 123, "mean_from_the_stack_with_no_layer": -1.155}, "r2SCAN": {"vacuum_step_hafnia_less_silica_eV": -0.95, "slab_gap_eV": 3.82, "highest_filled_state_shares": {"O": 0.92, "Si": 0.0, "Hf": 0.01, "Ba": 0.06, "Rb": 0.0}, "lowest_empty_state_shares": {"O": 0.61, "Si": 0.09, "Hf": 0.04, "Ba": 0.15, "Rb": 0.11}, "threshold_shift_V": -0.746, "largest_force_left_eV_per_angstrom": 0.139, "dopants": {"Ba": {"effective_coordination_number": 5.08, "oxygen_bond_angstrom": 2.659, "share_of_its_oxygens_on_Si": 0.38, "share_of_its_oxygens_on_Hf": 0.62}, "Rb": {"effective_coordination_number": 5.26, "oxygen_bond_angstrom": 2.879, "share_of_its_oxygens_on_Si": 0.5, "share_of_its_oxygens_on_Hf": 0.5}}, "Si_O_Si_bridges": 47, "oxygens_on_one_Si": 3, "O_O_bonds": 0}, "structure_from_the_learned_potentials": {"cell_angstrom": [10.5, 10.5, 30.0], "elements": "O O O O O Si Si O O O O O O O Si O O Si O O O Si Si Si Si O O Si O O O Si O Si O O O O O O O Si O O O Si O Si O O Si Si O O Si O Si O O Si Si O O O Si O Si O O Si O Si O O O O Hf Hf O Hf Hf O O O O O O O O Hf O O Hf Hf O Hf O Hf Hf O O O Hf O Hf Hf O Hf O Hf O O O O Hf O Hf Hf O Hf O Hf O Hf O O O O O O O O O O O O O O O Hf Hf Hf O O Ba O Ba O Ba O Ba Ba O Rb O Rb O Ba O", "tags": "000100001100000111100001011101001111100100100110101111101101001110011110211212212211111222212122211111211222112122121222111211122212112221212112111111111111111", "positions_angstrom": [[8.595, 2.858, 5.404], [7.49, 2.323, 7.714], [4.572, 2.184, 7.998], [6.116, 6.227, 10.975], [8.938, 7.068, 8.655], [7.246, 3.088, 6.305], [4.482, 1.883, 6.409], [7.182, 4.684, 6.587], [7.767, 3.114, 11.939], [4.898, 10.456, 9.572], [0.291, 10.341, 8.068], [3.583, 8.041, 5.952], [9.866, 8.601, 6.362], [5.073, 6.066, 6.516], [10.054, 2.414, 6.006], [10.081, 4.356, 11.882], [1.638, 5.329, 12.785], [4.848, 1.574, 9.455], [3.704, 2.128, 10.492], [5.875, 2.416, 5.725], [7.478, 7.368, 6.554], [3.532, 6.531, 6.556], [8.811, 2.454, 8.636], [4.554, 6.353, 10.708], [6.568, 6.095, 7.09], [8.778, 3.729, 9.578], [2.833, 9.652, 10.938], [3.822, 2.172, 12.101], [2.935, 6.519, 8.076], [3.682, 5.167, 9.957], [10.207, 0.818, 5.668], [3.209, 9.513, 6.539], [3.589, 3.615, 12.746], [10.339, 8.74, 11.792], [0.915, 9.665, 12.618], [2.807, 1.073, 12.754], [9.031, 1.157, 9.587], [2.65, 5.409, 5.742], [6.499, 6.269, 8.711], [6.262, 2.087, 10.086], [4.184, 0.282, 6.164], [2.167, 3.931, 6.283], [1.117, 5.485, 10.035], [8.343, 9.506, 8.181], [10.048, 2.59, 7.616], [7.506, 6.801, 9.911], [5.386, 1.779, 12.521], [9.527, 10.202, 9.078], [8.392, 5.813, 10.926], [0.786, 3.398, 5.58], [3.199, 5.162, 13.154], [2.555, 9.915, 12.535], [10.117, 9.398, 10.347], [4.3, 7.81, 10.022], [0.618, 5.618, 11.578], [2.064, 4.099, 7.917], [3.766, 9.273, 9.65], [3.268, 9.186, 13.746], [1.741, 9.798, 5.944], [8.667, 4.242, 11.076], [8.673, 8.107, 7.386], [3.147, 9.31, 8.142], [0.194, 7.173, 11.775], [6.415, 8.792, 13.077], [7.472, 9.191, 11.977], [3.262, 2.797, 5.878], [2.335, 5.307, 8.988], [7.47, 8.352, 10.582], [7.487, 0.385, 11.811], [6.761, 1.825, 11.598], [8.976, 8.971, 12.647], [0.245, 10.005, 6.478], [3.928, 2.802, 24.53], [2.664, 2.816, 20.231], [10.214, 8.269, 18.934], [1.486, 2.801, 24.59], [9.247, 1.1, 20.471], [2.636, 4.551, 24.165], [9.136, 8.05, 22.576], [1.217, 9.809, 19.293], [0.047, 6.3, 23.066], [9.177, 9.806, 24.526], [2.367, 6.356, 20.692], [4.993, 4.48, 18.791], [10.224, 0.761, 18.767], [2.248, 8.109, 18.763], [9.389, 10.286, 15.629], [9.176, 2.805, 24.528], [6.735, 2.803, 24.583], [2.635, 1.05, 24.164], [6.416, 1.053, 22.765], [7.471, 4.948, 19.486], [7.882, 4.552, 24.157], [3.522, 4.638, 20.311], [1.486, 9.799, 24.589], [0.049, 2.802, 23.06], [9.138, 1.059, 22.572], [8.276, 1.222, 16.512], [3.708, 1.09, 20.368], [7.864, 10.078, 20.275], [4.993, 6.34, 20.777], [7.28, 2.712, 17.599], [2.635, 8.049, 24.166], [5.352, 1.115, 19.048], [0.969, 6.342, 18.966], [5.297, 6.303, 23.056], [6.411, 4.553, 22.766], [7.882, 8.052, 24.158], [2.582, 0.619, 18.635], [6.306, 2.988, 19.316], [3.888, 1.053, 22.578], [0.492, 6.534, 16.989], [6.735, 6.303, 24.581], [3.928, 9.805, 24.535], [8.989, 8.239, 20.477], [3.887, 8.057, 22.579], [3.625, 8.008, 20.43], [7.885, 1.053, 24.156], [1.164, 1.052, 22.774], [0.051, 9.8, 23.059], [10.241, 4.624, 18.869], [9.136, 4.396, 20.483], [7.917, 2.613, 20.43], [5.298, 2.802, 23.057], [7.02, 10.113, 17.297], [2.524, 9.798, 20.805], [10.365, 2.788, 20.963], [1.162, 4.553, 22.779], [1.488, 6.3, 24.596], [3.931, 6.303, 24.532], [9.969, 6.354, 20.814], [6.736, 9.803, 24.584], [7.451, 7.784, 19.284], [2.467, 5.071, 18.531], [9.133, 4.559, 22.573], [3.884, 4.557, 22.576], [9.177, 6.302, 24.537], [5.07, 2.844, 20.97], [1.164, 8.047, 22.777], [6.237, 9.694, 19.11], [5.297, 9.804, 23.06], [6.09, 6.311, 18.766], [5.059, 9.707, 20.869], [6.413, 8.054, 22.767], [1.323, 2.734, 17.924], [7.251, 1.568, 14.916], [8.834, 4.707, 16.772], [3.542, 5.389, 14.684], [2.687, 7.291, 16.086], [3.974, 6.264, 12.249], [9.78, 1.283, 13.673], [8.854, 8.219, 16.695], [10.352, 9.818, 20.974], [6.437, 6.144, 13.631], [4.923, 8.103, 18.721], [5.033, 3.54, 16.018], [6.629, 6.231, 16.89], [5.498, 10.274, 14.742], [9.772, 2.536, 16.063]]}, "structure_after_r2SCAN": {"cell_angstrom": [10.5, 10.5, 30.0], "elements": "O O O O O Si Si O O O O O O O Si O O Si O O O Si Si Si Si O O Si O O O Si O Si O O O O O O O Si O O O Si O Si O O Si Si O O Si O Si O O Si Si O O O Si O Si O O Si O Si O O O O Hf Hf O Hf Hf O O O O O O O O Hf O O Hf Hf O Hf O Hf Hf O O O Hf O Hf Hf O Hf O Hf O O O O Hf O Hf Hf O Hf O Hf O Hf O O O O O O O O O O O O O O O Hf Hf Hf O O Ba O Ba O Ba O Ba Ba O Rb O Rb O Ba O", "tags": "000100001100000111100001011101001111100100100110101111101101001110011110211212212211111222212122211111211222112122121222111211122212112221212112111111111111111", "positions_angstrom": [[8.595, 2.858, 5.404], [7.49, 2.323, 7.714], [4.572, 2.184, 7.998], [6.064, 6.294, 10.979], [8.938, 7.068, 8.655], [7.246, 3.088, 6.305], [4.482, 1.883, 6.409], [7.182, 4.684, 6.587], [7.737, 3.17, 11.888], [4.922, 10.472, 9.558], [0.291, 10.341, 8.068], [3.583, 8.041, 5.952], [9.866, 8.601, 6.362], [5.073, 6.066, 6.516], [10.054, 2.414, 6.006], [10.041, 4.378, 11.782], [1.588, 5.254, 12.7], [4.884, 1.594, 9.457], [3.704, 2.174, 10.434], [5.875, 2.416, 5.725], [7.478, 7.368, 6.554], [3.532, 6.531, 6.556], [8.811, 2.454, 8.636], [4.5, 6.412, 10.744], [6.568, 6.095, 7.09], [8.75, 3.764, 9.527], [2.779, 9.788, 10.856], [3.799, 2.226, 12.037], [2.935, 6.519, 8.076], [3.645, 5.202, 10.001], [10.207, 0.818, 5.668], [3.209, 9.513, 6.539], [3.639, 3.672, 12.695], [10.353, 8.768, 11.794], [0.941, 9.666, 12.616], [2.652, 1.229, 12.642], [9.053, 1.168, 9.59], [2.65, 5.409, 5.742], [6.499, 6.269, 8.711], [6.269, 2.106, 10.131], [4.184, 0.282, 6.164], [2.167, 3.931, 6.283], [1.08, 5.527, 9.975], [8.343, 9.506, 8.181], [10.048, 2.59, 7.616], [7.472, 6.84, 9.91], [5.322, 1.76, 12.509], [9.527, 10.202, 9.078], [8.348, 5.854, 10.914], [0.786, 3.398, 5.58], [3.135, 5.172, 13.134], [2.542, 10.053, 12.451], [10.124, 9.411, 10.347], [4.233, 7.861, 10.063], [0.58, 5.639, 11.513], [2.064, 4.099, 7.917], [3.758, 9.328, 9.641], [3.407, 9.408, 13.594], [1.741, 9.798, 5.944], [8.601, 4.284, 11.017], [8.673, 8.107, 7.386], [3.147, 9.31, 8.142], [0.201, 7.192, 11.782], [6.464, 8.779, 13.053], [7.488, 9.218, 11.947], [3.262, 2.797, 5.878], [2.335, 5.307, 8.988], [7.479, 8.385, 10.549], [7.469, 0.377, 11.736], [6.758, 1.833, 11.668], [8.99, 8.979, 12.647], [0.245, 10.005, 6.478], [3.869, 3.92, 23.76], [2.628, 3.912, 19.434], [10.142, 9.331, 18.137], [1.427, 3.919, 23.821], [9.207, 2.219, 19.715], [2.576, 5.669, 23.395], [9.077, 9.168, 21.806], [1.15, 10.926, 18.406], [-0.012, 7.418, 22.296], [9.117, 10.924, 23.757], [2.306, 7.467, 19.966], [4.968, 5.575, 18.005], [10.087, 1.924, 17.953], [2.182, 9.189, 17.999], [9.974, 11.246, 15.375], [9.117, 3.923, 23.759], [6.675, 3.921, 23.814], [2.575, 2.168, 23.394], [6.356, 2.171, 21.996], [7.469, 5.978, 18.595], [7.822, 5.67, 23.388], [3.498, 5.733, 19.557], [1.427, 10.917, 23.819], [-0.01, 3.92, 22.29], [9.079, 2.177, 21.803], [8.518, 2.05, 15.979], [3.652, 2.187, 19.566], [7.839, 11.175, 19.638], [4.927, 7.432, 20.004], [7.28, 3.598, 16.822], [2.576, 9.167, 23.396], [5.313, 2.162, 18.263], [0.876, 7.44, 18.278], [5.238, 7.421, 22.286], [6.352, 5.671, 21.997], [7.823, 9.17, 23.388], [2.536, 1.743, 17.782], [6.28, 4.07, 18.516], [3.829, 2.171, 21.809], [0.482, 7.471, 16.273], [6.676, 7.421, 23.812], [3.869, 10.923, 23.766], [8.976, 9.363, 19.73], [3.827, 9.175, 21.81], [3.539, 9.116, 19.66], [7.826, 2.171, 23.386], [1.104, 2.17, 22.005], [-0.009, 10.918, 22.29], [10.229, 5.668, 18.143], [9.087, 5.481, 19.725], [7.859, 3.715, 19.668], [5.238, 3.92, 22.288], [7.242, 11.002, 16.78], [2.458, 10.93, 19.942], [10.31, 3.896, 20.208], [1.102, 5.671, 22.009], [1.429, 7.418, 23.827], [3.872, 7.421, 23.763], [9.928, 7.45, 20.048], [6.677, 10.921, 23.814], [7.317, 8.818, 18.827], [2.445, 6.213, 17.825], [9.074, 5.676, 21.804], [3.825, 5.674, 21.806], [9.117, 7.42, 23.768], [5.039, 3.948, 20.169], [1.104, 9.165, 22.008], [6.246, 10.727, 18.491], [5.238, 10.921, 22.291], [6.065, 7.401, 18.051], [4.981, 10.815, 20.139], [6.354, 9.172, 21.998], [1.38, 3.918, 17.03], [7.516, 1.759, 14.313], [8.764, 5.653, 16.081], [3.382, 5.337, 14.685], [2.933, 7.727, 15.647], [3.897, 6.334, 12.284], [10.134, 1.889, 13.217], [9.076, 9.083, 15.696], [10.354, 10.953, 20.163], [6.315, 6.189, 13.654], [4.874, 9.204, 17.953], [4.869, 3.152, 15.498], [6.61, 7.521, 16.185], [5.701, 10.357, 14.707], [9.739, 3.533, 15.268]]}, "run_times": ["melt and quench of 2 cells with the learned potential PET-MAD, 64 runs (159 atoms): 1,761 to 6,635 s each on 4 vCPUs (AMD EPYC, Intel Xeon).", "r²SCAN relaxation, 123 runs (159 atoms): 126 to 4,817 s each on 16 vCPUs (AMD EPYC, Intel Xeon).", "HSE06 single point, 4 runs (159 atoms): 655 to 1,001 s each on 16 vCPUs (Intel Xeon)."]}